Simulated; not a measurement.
{"series": "Wurtzites with 4 B on cation sites, in a cell of 48 formula units, as a film at +3% strain", "what_changes": "the host", "about": "These values are gathered from the members' own records, and the series may have further members that aren't given here. A pair of members is compared in the methods that have both. The methods disagree on it if two put it in opposite orders, each by more than any stated margin, and it's otherwise too close to tell if one is within that margin. Signs are counted likewise. A percentage is null where the mean size is within the margin. Agreement between methods doesn't show that they're right.", "quantities": [{"quantity": "the wurtzite phase's gap, in eV", "methods_and_checks": ["DFT, from structures that the learned potential PET-MAD proposed. Each semilocal functional has its own relaxations, and any other method is a single point on those of r²SCAN+rVV10. A film is a bulk cell, strained from its own composition's stress-free wurtzite phase. The gap counts a defect's level. The nearest checks against measurements follow. The HSE06 gap, against AlScN, AlBN, AlYN and ZnMgO films: 12% off on 13 values (mark 10%); the changes are 39% off; 7 of 8 go the right way. This missed our marks."], "members": [{"member": "AlN", "r²SCAN+rVV10": 4.35, "r²SCAN": 4.37, "PBEsol": 3.6, "LDA": 3.88, "HSE06": 5.1}, {"member": "GaN", "r²SCAN+rVV10": 2.22, "r²SCAN": 2.22, "PBEsol": 1.77, "LDA": 2.01, "HSE06": 3.11}, {"member": "Al0.75Sc0.25N", "r²SCAN+rVV10": 2.25, "r²SCAN": 2.28, "PBEsol": 1.88, "LDA": 1.82, "HSE06": 3.1}, {"member": "Al0.67Sc0.33N", "r²SCAN+rVV10": 2.46, "r²SCAN": 2.5, "PBEsol": 1.97, "LDA": 1.89, "HSE06": 3.31}], "agreement": {"margin": 0.03, "all methods": {"on_each_member's_sign": {"agree": 4, "disagree": 0}, "on_each_pair's_order": {"agree": 4, "disagree": 2}}, "r²SCAN against r²SCAN+rVV10": {"on_each_member's_sign": {"agree": 4, "disagree": 0}, "on_each_pair's_order": {"agree": 5, "disagree": 0, "too_close_to_tell": 1}, "mean_difference": 0.0225, "mean_absolute_difference_as_percent_of_the_mean_size": 0.8, "mean_absolute_difference_in_changes_between_members_as_percent_of_their_mean_size": 2.0}, "PBEsol against r²SCAN+rVV10": {"on_each_member's_sign": {"agree": 4, "disagree": 0}, "on_each_pair's_order": {"agree": 5, "disagree": 0, "too_close_to_tell": 1}, "mean_difference": -0.515, "mean_absolute_difference_as_percent_of_the_mean_size": 18.3, "mean_absolute_difference_in_changes_between_members_as_percent_of_their_mean_size": 17.9}, "LDA against r²SCAN+rVV10": {"on_each_member's_sign": {"agree": 4, "disagree": 0}, "on_each_pair's_order": {"agree": 4, "disagree": 1, "too_close_to_tell": 1}, "mean_difference": -0.42, "mean_absolute_difference_as_percent_of_the_mean_size": 14.9, "mean_absolute_difference_in_changes_between_members_as_percent_of_their_mean_size": 17.0}, "HSE06 against r²SCAN+rVV10": {"on_each_member's_sign": {"agree": 4, "disagree": 0}, "on_each_pair's_order": {"agree": 5, "disagree": 0, "too_close_to_tell": 1}, "mean_difference": 0.835, "mean_absolute_difference_as_percent_of_the_mean_size": 29.6, "mean_absolute_difference_in_changes_between_members_as_percent_of_their_mean_size": 6.4}}}, {"quantity": "the barrier to uniform reversal by the layered hexagonal structure, in meV per formula unit", "methods_and_checks": ["DFT, from structures that the learned potential PET-MAD proposed. Each semilocal functional has its own relaxations, and any other method is a single point on those of r²SCAN+rVV10. A film is a bulk cell, strained from its own composition's stress-free wurtzite phase. A barrier is its top over the starting state, so it leaves out the larger climb from any lower structure on the way. Barriers have no measured values. The nearest checks against measurements follow, for r²SCAN+rVV10. The steepest slope of a uniform reversal's energy against its polarisation, in stress-free cells, against alloy films' coercive fields: 4.0 times as large on 9 values (mark 50%). This missed our marks. In clamped AlScN it's 6 times. Films switch by nuclei and moving walls. That slope's relative changes, against those of coercive fields: the changes are 39% off; 12 of 14 go the right way. This met our marks."], "members": [{"member": "AlN", "r²SCAN+rVV10": 233.6, "r²SCAN": 238.6, "PBEsol": 210.7, "LDA": 214.2, "HSE06": 232.4}, {"member": "GaN", "r²SCAN+rVV10": 384.6, "r²SCAN": 381.6, "PBEsol": 372.7, "LDA": 392.5, "HSE06": 386.5}, {"member": "Al0.75Sc0.25N", "r²SCAN+rVV10": 116.3, "r²SCAN": 127.3, "PBEsol": 84.7, "LDA": 77.2, "HSE06": 119.9}, {"member": "Al0.67Sc0.33N", "note": "No value, as the reversed state had 3 of its 24 columns turn back."}], "agreement": {"margin": 2.0, "all methods": {"on_each_member's_sign": {"agree": 3, "disagree": 0}, "on_each_pair's_order": {"agree": 3, "disagree": 0}}, "r²SCAN against r²SCAN+rVV10": {"on_each_member's_sign": {"agree": 3, "disagree": 0}, "on_each_pair's_order": {"agree": 3, "disagree": 0}, "mean_difference": 4.33, "mean_absolute_difference_as_percent_of_the_mean_size": 2.6, "mean_absolute_difference_in_changes_between_members_as_percent_of_their_mean_size": 5.2}, "PBEsol against r²SCAN+rVV10": {"on_each_member's_sign": {"agree": 3, "disagree": 0}, "on_each_pair's_order": {"agree": 3, "disagree": 0}, "mean_difference": -22.1, "mean_absolute_difference_as_percent_of_the_mean_size": 9.0, "mean_absolute_difference_in_changes_between_members_as_percent_of_their_mean_size": 7.3}, "LDA against r²SCAN+rVV10": {"on_each_member's_sign": {"agree": 3, "disagree": 0}, "on_each_pair's_order": {"agree": 3, "disagree": 0}, "mean_difference": -16.9, "mean_absolute_difference_as_percent_of_the_mean_size": 9.0, "mean_absolute_difference_in_changes_between_members_as_percent_of_their_mean_size": 17.5}, "HSE06 against r²SCAN+rVV10": {"on_each_member's_sign": {"agree": 3, "disagree": 0}, "on_each_pair's_order": {"agree": 3, "disagree": 0}, "mean_difference": 1.43, "mean_absolute_difference_as_percent_of_the_mean_size": 0.9, "mean_absolute_difference_in_changes_between_members_as_percent_of_their_mean_size": 1.8}}}, {"quantity": "the barrier on the lowest free path found, in meV per formula unit", "methods_and_checks": ["DFT, from structures that the learned potential PET-MAD proposed. Each semilocal functional has its own relaxations, and any other method is a single point on those of r²SCAN+rVV10. A film is a bulk cell, strained from its own composition's stress-free wurtzite phase. A barrier is its top over the starting state, so it leaves out the larger climb from any lower structure on the way. On a free path the rows of atoms needn't reverse in step, so its barrier depends on the cell's size. The main method is r²SCAN+rVV10. The other methods have only the saddle that is highest in the main one. Barriers have no measured values. The nearest checks against measurements follow, for r²SCAN+rVV10. The steepest slope of a uniform reversal's energy against its polarisation, in stress-free cells, against alloy films' coercive fields: 4.0 times as large on 9 values (mark 50%). This missed our marks. In clamped AlScN it's 6 times. Films switch by nuclei and moving walls. That slope's relative changes, against those of coercive fields: the changes are 39% off; 12 of 14 go the right way. This met our marks."], "members": [{"member": "AlN", "r²SCAN+rVV10": 75.4, "r²SCAN": 72.5, "PBEsol": 74.0, "LDA": 76.8, "HSE06": 73.6}, {"member": "GaN", "r²SCAN+rVV10": 99.6, "r²SCAN": 94.6, "PBEsol": 93.2, "LDA": 99.9, "HSE06": 92.6}, {"member": "Al0.75Sc0.25N", "r²SCAN+rVV10": 43.3, "r²SCAN": 44.4, "PBEsol": 30.5, "LDA": 26.9, "HSE06": 44.5}, {"member": "Al0.67Sc0.33N", "note": "No value, for a reason that its own record gives."}], "agreement": {"margin": 2.0, "all methods": {"on_each_member's_sign": {"agree": 3, "disagree": 0}, "on_each_pair's_order": {"agree": 3, "disagree": 0}}, "r²SCAN against r²SCAN+rVV10": {"on_each_member's_sign": {"agree": 3, "disagree": 0}, "on_each_pair's_order": {"agree": 3, "disagree": 0}, "mean_difference": -2.27, "mean_absolute_difference_as_percent_of_the_mean_size": 4.1, "mean_absolute_difference_in_changes_between_members_as_percent_of_their_mean_size": 10.8}, "PBEsol against r²SCAN+rVV10": {"on_each_member's_sign": {"agree": 3, "disagree": 0}, "on_each_pair's_order": {"agree": 3, "disagree": 0}, "mean_difference": -6.87, "mean_absolute_difference_as_percent_of_the_mean_size": 9.4, "mean_absolute_difference_in_changes_between_members_as_percent_of_their_mean_size": 20.2}, "LDA against r²SCAN+rVV10": {"on_each_member's_sign": {"agree": 3, "disagree": 0}, "on_each_pair's_order": {"agree": 3, "disagree": 0}, "mean_difference": -4.9, "mean_absolute_difference_as_percent_of_the_mean_size": 8.3, "mean_absolute_difference_in_changes_between_members_as_percent_of_their_mean_size": 31.6}, "HSE06 against r²SCAN+rVV10": {"on_each_member's_sign": {"agree": 3, "disagree": 0}, "on_each_pair's_order": {"agree": 3, "disagree": 0}, "mean_difference": -2.53, "mean_absolute_difference_as_percent_of_the_mean_size": 4.6, "mean_absolute_difference_in_changes_between_members_as_percent_of_their_mean_size": 14.6}}}, {"quantity": "the polarisation that reverses by the layered hexagonal structure, in μC/cm²", "methods_and_checks": ["DFT, from structures that the learned potential PET-MAD proposed. Each semilocal functional has its own relaxations, and any other method is a single point on those of r²SCAN+rVV10. A film is a bulk cell, strained from its own composition's stress-free wurtzite phase. The nearest checks against measurements follow, for r²SCAN+rVV10. The polarisation, against the remanent one of AlScN, AlBN, AlYN, AlGdN, GaScN and ZnMgO films: 7% off on 15 values (mark 10%); the changes are 37% off; 6 of 6 go the right way. This met our marks."], "members": [{"member": "AlN", "r²SCAN+rVV10": 125.1, "r²SCAN": 125.2, "PBEsol": 123.0, "LDA": 124.8}, {"member": "GaN", "r²SCAN+rVV10": 127.8, "r²SCAN": 127.5, "PBEsol": 127.4, "LDA": 129.8}, {"member": "Al0.75Sc0.25N", "r²SCAN+rVV10": 104.8, "r²SCAN": 105.7, "PBEsol": 101.9, "LDA": 101.8}, {"member": "Al0.67Sc0.33N", "note": "No value, as the reversed state had 3 of its 24 columns turn back."}], "agreement": {"margin": 0.3, "all methods": {"on_each_member's_sign": {"agree": 3, "disagree": 0}, "on_each_pair's_order": {"agree": 3, "disagree": 0}}, "r²SCAN against r²SCAN+rVV10": {"on_each_member's_sign": {"agree": 3, "disagree": 0}, "on_each_pair's_order": {"agree": 3, "disagree": 0}, "mean_difference": 0.233, "mean_absolute_difference_as_percent_of_the_mean_size": 0.4, "mean_absolute_difference_in_changes_between_members_as_percent_of_their_mean_size": 5.2}, "PBEsol against r²SCAN+rVV10": {"on_each_member's_sign": {"agree": 3, "disagree": 0}, "on_each_pair's_order": {"agree": 3, "disagree": 0}, "mean_difference": -1.8, "mean_absolute_difference_as_percent_of_the_mean_size": 1.5, "mean_absolute_difference_in_changes_between_members_as_percent_of_their_mean_size": 10.9}, "LDA against r²SCAN+rVV10": {"on_each_member's_sign": {"agree": 3, "disagree": 0}, "on_each_pair's_order": {"agree": 3, "disagree": 0}, "mean_difference": -0.433, "mean_absolute_difference_as_percent_of_the_mean_size": 1.5, "mean_absolute_difference_in_changes_between_members_as_percent_of_their_mean_size": 21.7}}}]}